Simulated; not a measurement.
{"formula": "RbAt2F", "space_group": "P4/mmm", "property": "relaxed structure and formation energy", "method": {"name": "r²SCAN+rVV10", "program": "our DFT code", "known_error": "On compounds with a large volume per atom in our tests, it missed measured formation enthalpies by 0.06 eV per atom and volumes by 1.7% on average."}, "notes": ["A learned potential took the relaxation's first steps, and DFT finished it. No distortion of lower symmetry was looked for, except any that an order of spins or orbitals brings, so the crystal may be unstable against one.", "The values with spin–orbit coupling rest on a further run, with no atom moved. All the others leave it out. In our tests on six compounds, our DFT code and VASP differed by 0.01 eV per atom on average in the coupling's effect on the formation energy.", "The hull is built from a list of measured and predicted phases of these elements, in the same method. Most of those were relaxed by a learned potential and then loosely by DFT, which in a few left the potential's cell as it was.", "The formation energy is relative to bcc Rb, solid At₂ (a calculated form, as the solid has never been made) and F₂ molecules.", "Our list of phases has no other structure of this formula, so none was compared.", "Nearly all the compounds of At from which the hull is built are copies of like elements' compounds, so a missing competing phase is likelier than usual.", "Spin–orbit coupling, left out unless a result names it, is strong in At. In our r²SCAN tests it raised four astatides' formation energies by 0.2 eV per At atom, lowered KAtF₄'s by as much, and narrowed the astatides' gaps by up to 0.9 eV.", "Astatine has no stable isotope, so this crystal is radioactive.", "Its two gaps alone don't show whether spin–orbit coupling has inverted the bands.", "With spin–orbit coupling a gap in r²SCAN+rVV10 is usually too narrow, unless the bands are inverted, so it needn't be nearer the real one than the gap without."], "caution": "Some of these results are doubtful; see the notes after them.", "values": {"formation_energy_eV_per_atom": -1.373, "energy_above_hull_meV_per_atom": 85, "band_gap_eV": 0.49, "gap_is_direct": false, "least_direct_gap_eV": 0.71, "density_g_per_cm3": 5.95, "volume_Å3_per_atom": 36.62, "magnetic_order": "none", "formation_energy_with_spin_orbit_eV_per_atom": -1.344, "band_gap_with_spin_orbit_eV": 0.11, "least_direct_gap_with_spin_orbit_eV": 0.11, "dimensions_of_bonding": 3, "is_polar": false, "nearest_neighbours_Å": {"At–F": 2.62, "Rb–F": 3.0}, "neighbours": {"Rb": "4 F at 3.00 Å and 8 At at 3.98 Å", "At": "1 F at 2.62 Å, 1 At at 2.91 Å (F–At–At 180°) and 4 Rb at 3.98 Å", "F": "2 At at 2.62 Å (180° apart) and 4 Rb at 3.00 Å"}, "lowest_mixture_of_other_formulas": [{"formula": "RbF", "space_group": "Fm-3m", "share_of_atoms": 0.5, "formation_energy_eV_per_atom": -2.916, "structure_is_from": "the Materials Project"}, {"formula": "At", "share_of_atoms": 0.5}], "energy_above_that_mixture_meV_per_atom": 85}, "structure": {"cell": {"a": 4.236, "c": 8.162}, "sites": [["Rb", "1a", 0, 0, 0], ["At", "2h", 0.5, 0.5, 0.3215], ["F", "1c", 0.5, 0.5, 0]], "relaxed_in": "r²SCAN+rVV10", "before_relaxation": {"source": "a guess, made by putting other elements into another crystal's structure, with its cell estimated from like compounds, by learned potentials and a fit to DFT's volumes", "space_group": "P4/mmm", "cell": {"a": 4.287, "c": 8.218}, "sites": [["Rb", "1a", 0, 0, 0], ["At", "2h", 0.5, 0.5, 0.322], ["F", "1c", 0.5, 0.5, 0]]}}, "notes_on_the_results": {"notes": ["With a gap as narrow as this crystal's, r²SCAN+rVV10 can put the wrong valley lowest, as it does in Ge.", "The relaxed crystal is itself among the listed phases, one built by analogy with a form of RbI₂F.", "No moments survive from a start with parallel spins.", "The band gap is indirect, from R to Z. The least direct gap lies at Z.", "In r²SCAN+rVV10, a gap as narrow as this crystal's is often half the real one, or less."]}, "run_times": {"relaxation_and_ground_state": ["The learned potential PET-MAD, first guess at the structure, which DFT may not use (4 atoms): 13 s on 4 vCPUs (AMD EPYC).", "Our DFT code, r²SCAN+rVV10 single point, 2 runs (4 atoms): 4 s (72 k-points) and 8 s (64 k-points, spin-polarised) on 4 vCPUs (AMD EPYC).", "Our DFT code, r²SCAN+rVV10 relaxation, 2 runs (4 atoms): 39 s (294 k-points, 10 steps) and 49 s (128 k-points, 17 steps) on 4 vCPUs (AMD EPYC).", "Our DFT code, r²SCAN+rVV10 single point with band energies, 3 runs (4 atoms, 144 k-points): from 5 s (bands at 25 k-points) to 8 s (bands at 110 k-points) on 4 vCPUs (AMD EPYC), summing to 18 s.", "Our DFT code, r²SCAN+rVV10+SOC single point with band energies (4 atoms, 72 k-points, bands at 12 k-points): 19 s on 4 vCPUs (AMD EPYC).", "Our DFT code, r²SCAN+rVV10+SOC single point with band energies (4 atoms, 72 k-points, with a search for the band edges over many further k-points): 19 s on 16 vCPUs (AMD EPYC).", "Together these used 15 vCPU-minutes."]}}